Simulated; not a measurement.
{"formula": "MgZn7Se8", "space_group": "F-43m", "property": "a dopant's or impurity's charge states, levels and formation energy", "of": {"defect": "interstitial Cu"}, "series": ["Guests between the atoms in MgZn7Se8 (F-43m)", "Cu between the atoms in different crystals"], "results": {"r²SCAN": {"method": {"name": "r²SCAN supercell at one k-point, searched from several starting structures in PBEsol, corrected for its size, and set against HSE06's band edges, with the energies of the states that are stable or nearly so from a larger supercell of 128 atoms", "program": "VASP 6.6.1 for the supercells and the alignment of the band edges, and our DFT code for the host's permittivities, gap in HSE06 and competing phases, with our own scripts for the search, the relaxations and the size correction", "known_error": "As it's run here, against 10 measured levels of interstitials (all in Si or Ge), this method was 0.08 eV off on average, or 7% of the gap (18% at worst), where guessing mid-gap is 27% off. Any that it didn't find in the gap (2) count as at its edge. That passed our mark. The tests of the method as it's run here weren't blind: the calculation, and our rules for which values count, were refined after results on those cases had been seen, though nothing was fitted to them. Formation energies were checked only for 8 interstitial 3d metals in Si, and were 0.43 eV (16%) from measured ones on average, and mostly too low.", "formation_energies": "They are VASP's, all raised by 0.02 eV, which is our DFT code's difference from it on single points at a charge of +1, each with its own elements. That is because VASP's PAW files here are lighter."}, "values": {"host_band_gap_in_HSE06_eV": 2.5, "stable_charges": [1, 0], "transition_levels": [{"charges": "+1/0", "rests_on": "a hydrogen-like model with r²SCAN's band mass", "above_valence_band_eV": 2.47, "below_conduction_band_eV": 0.02, "kind": "shallow donor"}], "formation_energy_with_fermi_level_at_valence_band_top_eV": {"+1": -0.03, "0": 2.44, "-1": 5.42}, "formation_energy_with_fermi_level_in_mid_gap_eV": 1.22, "growth_for_these_energies": {"favours_the_defect": "most", "chemical_potentials_from_elements_at_0_K_eV": {"Cu": 0.0}, "in_equilibrium_with": ["elemental Cu"]}}, "bader_charges": {"method": "Bader's partition of r²SCAN's density in our DFT code, on VASP's structures and spins, in units of e. They are usually much smaller than formal charges.", "by_the_cell's_charge": {"+1": {"guest": 0.41, "nearest_neighbours": [{"element": "Zn", "count": 6, "mean_charge": 0.84, "in_the_perfect_crystal": 0.84}, {"element": "Se", "count": 4, "mean_charge": -1.02, "in_the_perfect_crystal": -1.04}]}}}, "second_code": {"method": "Our DFT code repeated the stable states in r²SCAN as single points on VASP's structures and spins, with its own PAW files and its own energies of the elements. It then searched each for a lower electronic state, with the spin free and the atoms held. The structures, the band edges, any change in a larger supercell and any hydrogen-like estimate are taken from the first calculation, so those aren't checked.", "formation_energy_from_the_elements_in_mid_gap": {"VASP_eV": 1.2, "dft_eV": 1.22, "difference_as_percent": 1.4}, "search_by_charge": {"+1": "It found no state more than 0.05 eV lower."}}}, "HSE06": {"method": {"name": "HSE06 supercell at one k-point, with the atoms relaxed from where r²SCAN left them after a search in PBEsol, and corrected for its size, with r²SCAN's changes of energy in a larger supercell of 128 atoms", "program": "Our DFT code, after the semilocal runs in VASP 6.6.1, with our own scripts for the search, the relaxations and the size correction", "known_error": "As it's run here, against 9 measured levels of interstitials (all in Si or Ge), this method was 0.13 eV off on average, or 12% of the gap (28% at worst), where guessing mid-gap is 26% off. Any that it didn't find in the gap (2) count as at its edge. That missed our pass mark, since it lacked over a fifth of the levels. It gave no value for 1 more. The tests of the method as it's run here weren't blind: the calculation, and our rules for which values count, were refined after results on those cases had been seen, though nothing was fitted to them."}, "values": {"host_band_gap_eV": 2.5, "stable_charges": [1, 0], "transition_levels": [{"charges": "+1/0", "rests_on": "a hydrogen-like model with r²SCAN's band mass", "above_valence_band_eV": 2.47, "below_conduction_band_eV": 0.02, "kind": "shallow donor"}]}}, "DD-RSH-CAM": {"method": {"name": "DD-RSH-CAM supercell at one k-point, with the atoms relaxed from where r²SCAN left them after a search in PBEsol, and corrected for its size, with r²SCAN's changes of energy in a larger supercell of 128 atoms", "program": "Our DFT code, after the semilocal runs in VASP 6.6.1, with our own scripts for the search, the relaxations and the size correction", "known_error": "As it's run here, against 9 measured levels of interstitials (all in Si or Ge), this method was 0.23 eV off on average, or 20% of the gap (54% at worst), and mostly too high, where guessing mid-gap is 26% off. Any that it didn't find in the gap (2) count as at its edge. That missed our pass mark, since it lacked over a fifth of the levels. It gave no value for 1 more. The tests of the method as it's run here weren't blind: the calculation, and our rules for which values count, were refined after results on those cases had been seen, though nothing was fitted to them."}, "values": {"host_band_gap_eV": 3.2, "stable_charges": [1, 0], "transition_levels": [{"charges": "+1/0", "rests_on": "a hydrogen-like model with r²SCAN's band mass", "above_valence_band_eV": 3.18, "below_conduction_band_eV": 0.02, "kind": "shallow donor"}]}}}, "agreement": "The functionals r²SCAN, HSE06 and DD-RSH-CAM agree that this defect can turn positive (a donor level), and that it is stable at a charge of +1 and 0. A level counts here however deep it is, and needn't dope the crystal. The one level that can be compared is (+1/0): r²SCAN, HSE06 and DD-RSH-CAM make it shallow by the same hydrogen-like model, and differ by under 1% of the gap. These results aren't independent: the hybrids start from r²SCAN's structures and spins, or from each other's, and try no other charge, and r²SCAN takes HSE06's band edges.", "formation_energy_from_the_elements_in_mid_gap": {"about": "The guest comes from its element at 0 K, and any atom that it replaces returns to its own, so no compound limits their chemical potentials. The Fermi level is in the middle of HSE06's gap, and each method has its own lowest charge there. The elements have r²SCAN's structures and magnetic orders in each method, but for weak moments and moves worth under 0.05 eV, and any change that r²SCAN found in a larger supercell is added in each. Unless it's noted otherwise, the r²SCAN and rev-vdW-DF2 values are VASP's, shifted by our DFT code's difference from it on single points in r²SCAN. The HSE06 value comes from the same code and supercells as its levels, with no dispersion forces. The rev-vdW-DF2 value comes from single points in VASP on r²SCAN's structures and spins, at each charge within 0.5 eV of the lowest in r²SCAN. HSE06's and rev-vdW-DF2's formation energies haven't been checked against measurements.", "r²SCAN": {"program": "VASP, shifted towards our DFT code", "charge": 1, "energy_eV": 1.22}, "HSE06": {"program": "our DFT code", "charge": 1, "energy_eV": 0.89, "by_charge_with_fermi_level_at_valence_band_top_eV": {"+1": -0.35}}, "rev-vdW-DF2": {"program": "VASP, shifted towards our DFT code", "charge": 1, "energy_eV": 1.26}, "agreement": {"on_the_sign": "they agree", "spread_eV": 0.37, "spread_as_percent_of_the_mean_size": 33}}, "explaining_quantities": {"about": "These are for the first supercell, and the charges that came out stable, except those whose energy is only an estimate. Each functional relaxes from the last one's structure, and stops once it's predicted to gain under 8 meV more (16 in r²SCAN, after its first step), so distances may be a few hundredths of an Å off its own minimum, or still the last one's. One k-point can split bonds that should be equal, by as much as 6% for a soft centre in a narrow gap, and so a splitting of that size doesn't show a real distortion. A guest's move off its site may be false too. Orbitals are Kohn–Sham ones at the supercell's one k-point, which misses the band edges, and count from that functional's own valence-band top with no correction for the cell's charge, so they aren't transition levels. The nearest atoms needn't all be bonded.", "host_band_edges_on_r²SCAN's_structure_with_the_mean_potentials_aligned": {"r²SCAN": {"valence_band_top_eV": 0.0, "conduction_band_bottom_eV": 1.95}, "HSE06": {"valence_band_top_eV": -0.34, "conduction_band_bottom_eV": 2.16}}, "host_static_permittivity_in_r²SCAN_principal_values": [9.2, 9.2, 9.2], "r²SCAN": {"moments_and_shares": "within VASP's atomic spheres", "by_charge": {"+1": {"no_atom_moved_in_this_functional": true, "nearest_atoms_Å": {"Se": [2.44, 2.46, 2.46, 2.47], "Zn": [2.88, 2.88, 2.9, 2.94, 2.96, 2.97]}, "largest_move_of_a_host_atom_Å": 0.11, "the_cell's_moment_μB": 0, "highest_filled_orbital": {"eV": -0.1, "percent_on_the_guest": 15}, "lowest_empty_orbital": {"eV": 2.72, "percent_on_the_guest": 0}}}}, "HSE06": {"moments_and_shares": "Hirshfeld's and Voronoi's, in our DFT code", "by_charge": {"+1": {"nearest_atoms_Å": {"Se": [2.44, 2.46, 2.46, 2.47], "Zn": [2.89, 2.9, 2.92, 2.95, 2.97, 2.98]}, "largest_move_of_a_host_atom_Å": 0.1, "the_cell's_moment_μB": 0, "highest_filled_orbital": {"eV": -0.15, "percent_on_the_guest": 3}, "lowest_empty_orbital": {"eV": 3.29, "percent_on_the_guest": 0}}}}, "DD-RSH-CAM": {"moments_and_shares": "Hirshfeld's and Voronoi's, in our DFT code", "by_charge": {"+1": {"nearest_atoms_Å": {"Se": [2.45, 2.47, 2.47, 2.48], "Zn": [2.9, 2.91, 2.92, 2.96, 2.97, 2.98]}, "largest_move_of_a_host_atom_Å": 0.1, "the_cell's_moment_μB": 0, "highest_filled_orbital": {"eV": -0.17, "percent_on_the_guest": 1}, "lowest_empty_orbital": {"eV": 3.98, "percent_on_the_guest": 0}}}}}, "structure": {"host": {"relaxed_in": "r²SCAN", "relaxed_by": "our DFT code", "cell": {"a": 11.404}, "sites": [["Mg", "4a", 0, 0, 0], ["Zn", "4b", 0.5, 0.5, 0.5], ["Zn", "24g", 0.0001, 0.25, 0.25], ["Se", "16e", 0.128, 0.128, 0.128], ["Se", "16e", 0.6251, 0.6251, 0.6251]], "starting_structure": "an ordered model of a disordered alloy, made by putting other elements into a structure from the Materials Project or the Crystallography Open Database and relaxing it with the learned potential PET-OMat"}, "defect_in_r²SCAN": {"supercell_vectors_Å": [[0.0, 11.404, 0.0], [-11.404, 0.0, 0.0], [0.0, 0.0, 11.404]], "the_16_nearest_atoms_from_the_guest_by_charge_Å": {"+1": [["Se", 1.4, 1.42, -1.4], ["Se", 1.37, -1.43, 1.45], ["Se", -1.46, -1.43, -1.38], ["Se", -1.45, 1.39, 1.44], ["Zn", 2.88, -0.02, 0.04], ["Zn", -0.04, -0.01, -2.88], ["Zn", -0.03, 2.9, 0.03], ["Zn", -0.05, -2.94, 0.03], ["Zn", -0.04, -0.02, 2.96], ["Zn", -2.97, -0.02, 0.04], ["Se", 4.24, -1.45, -1.4], ["Se", 1.4, -1.45, -4.25], ["Se", 4.25, 1.42, 1.47], ["Se", -1.47, 1.42, -4.25], ["Se", 1.4, -4.29, -1.4], ["Se", 1.4, 4.27, 1.47]]}}}, "notes": {"on all the methods": ["Charges from +3 to −1 were calculated, in a supercell of 64 atoms whose images lie 11.4 Å apart. There, at one mean-value k-point, away from Γ, VASP relaxed 78 defect structures with PBEsol, and then, with r²SCAN, the best at each charge that the defect held. A relaxation stops, often at its first step in the second functional, once it is predicted to gain under 4 meV more in the first or 8 meV in the second (16 after its first step), and that gain is counted. One that runs out of steps may have up to 50 meV left. The size correction (after Kumagai and Oba) uses a static permittivity of 9.2. Of the structures in PBEsol, 36 began from random places, at charges of +1 and 0, and ten of these came to no usable end. An earlier best structure at each such charge was also relaxed further in PBEsol, towards a tolerance of 0.2 meV. Where PBEsol left other forms near the best there, the lowest few were relaxed in r²SCAN too. Last, three in PBEsol began from the best structure of a nearby charge. That stage, with its finds carried to nearby charges, lowered the first supercell's own state by 0.07 eV at 0 and 0.25 eV at −1. Since the first supercell's size can decide between close structures, two more of them, at a charge of +1, were relaxed in r²SCAN in a larger one too. No clearly lower state came of that.", "Only its likeliest places and some random ones were calculated, so a lower one may have been missed.", "A guest that takes a host atom's site, and leaves that atom between the others, can count as this defect too, but the search often misses such forms. The values aren't compared with those of the two as separate defects, which may cost less.", "Only the nearest neighbours are listed, so longer bonds may be left out.", "Every value leaves out spin–orbit coupling, which in r²SCAN narrows the host's gap by 0.12 eV (6%).", "The host was relaxed with its symmetry kept. On a coarser k-mesh that both codes took, VASP's gap with the supercell's PAW files differs from our DFT code's in HSE06 by −0.019 eV (−0.7%), and in DD-RSH-CAM by −0.023 eV (−0.7%).", "DD-RSH-CAM's share of exact exchange comes from the electronic permittivity in r²SCAN, and wasn't made self-consistent. Fitted to the screening in the random-phase approximation on r²SCAN's bands, its inverse range is 1.22 Å⁻¹.", "The search can still miss a lower structure. In 91 settled defects of a random sample, twelve further random starting structures at each charge that they held lowered the least energy at some Fermi level by over 0.1 eV in 11, in r²SCAN's first supercell. The median of those falls was 0.4 eV (17% of the gap), and the largest 1.9 eV. Counting unstable charges too, 27 of 424 states fell by over 0.1 eV. This record's search had one more round than was tested there, and how often that still misses a structure wasn't measured.", "At a charge of 0 and −1, the search's last stage replaced its earlier state, for a gain of under 0.5 eV. That earlier state could still be the lower in a larger supercell or a hybrid.", "To scale any error here, 0.1 eV is 4% of this crystal's gap in HSE06. The tests and other runs of ours that the methods' notes cite mostly used earlier builds of the programs."], "on r²SCAN": ["Aligned by the mean electrostatic potential, HSE06's valence-band top lies 0.34 eV below r²SCAN's, and its conduction-band bottom 0.20 eV above r²SCAN's, whose gap is 1.95 eV with the supercell's settings. Unless it is said below, a deep level stays put while those edges move, so its depth changes by that edge's shift.", "With r²SCAN, VASP also relaxed the states that are stable or nearly so in a larger supercell, of 128 atoms whose images lie 16.1 Å apart, and corrected them likewise. That changed their energies by +0.02 eV at +1. The results include those changes, while the structures are the first cell's. Any other charge takes the change of the nearest one that was repeated. Counting from the valence-band top, the first cell alone gave (+1/0) shallow, about 0.023 eV from the conduction-band bottom by a hydrogen-like model.", "The level (+1/0) is shallow: no deeper state of its electron was found by a search that began in PBEsol, and a hydrogen-like model with a calculated band mass of 0.14 free-electron masses binds it by roughly 0.023 eV. No negative state was found to be stable in the gap (though the crossing (+1/−1) lies only 0.23 eV inside the conduction band).", "At a charge of +1, it has 4 Se at 2.44 to 2.47 Å and 6 Zn at 2.88 to 2.97 Å.", "At a charge of −1 it or the atoms near it can rearrange, but the best such structure that was found misses being stable by 0.48 eV where it comes nearest: it has 4 Se at 2.35 to 2.60 Å and 1 Zn at 2.43 Å, and one Zn atom has moved 2.2 Å away from it.", "Where Cu has a partly filled d or f shell, its levels are less sure, since r²SCAN misplaces such a shell.", "With the Fermi level less than 0.03 eV above the valence-band top its energy is below zero, so it would form until it had pushed the Fermi level back.", "HSE06 often makes so wide a gap too narrow, by a few tenths of an eV or, in the widest, by over 2 eV, so levels may lie further from one edge or both than is given, and one just inside the true gap may be missed. The edges' error also passes into the formation energies of charged states, and of those with a shallow or localised carrier.", "The chemical potentials rest on energies at 0 K in r²SCAN, by our DFT code, of the elements, the host and any competing phases, each relaxed within its symmetry and searched for lower magnetic states in small cells. Those phases were picked from lists of known and predicted crystals by earlier calculations and learned potentials' estimates, so one may have been missed. Unmeasured cells that seem to be only the host with a little of the guest weren't counted."], "on HSE06": ["Our DFT code then relaxed the perfect cell and four of the defect's structures in HSE06, on the same lattice. The perfect cell's atoms hardly moved. The valence-band top and the gap of 2.50 eV are HSE06's by our DFT code for the crystal's own cell, whose atoms were relaxed likewise, but on a k-mesh and with its symmetry kept. That hardly changed the gap.", "At each structure's end our DFT code searched for a lower electronic state, with the net spin free. The atoms were held in that search, so it can miss a state that is lower only once they have moved. For the states that count it found none more than 0.03 eV lower.", "With r²SCAN, VASP also relaxed the states that are stable or nearly so in a larger supercell, of 128 atoms whose images lie 16.1 Å apart, and corrected them likewise. That changed their energies by +0.02 eV at +1. HSE06 wasn't run in that cell, and its energies at those charges are given the same changes. Any other charge takes the change of the nearest one that was repeated.", "As the Fermi level rises through the gap, the defect's charge goes from +1 to 0. (+1/0) is shallow: no deeper state of its electron was found, and a hydrogen-like model with a calculated band mass of 0.14 free-electron masses binds it by roughly 0.023 eV. No negative state was found to be stable in the gap (though the crossing (+1/−1) lies only 0.40 eV inside the conduction band).", "Counting from the valence-band top, the study from r²SCAN's energies, in the same gap, has (+1/0) shallow, about 0.023 eV from the conduction-band bottom by a hydrogen-like model.", "At a charge of +1, it has 4 Se at 2.44 to 2.47 Å and 5 Zn at 2.89 to 2.97 Å.", "The defect's own relaxation in HSE06 gained 0.00 eV at +1, 0.02 eV at 0 and 0.02 eV at −1.", "Where Cu has a partly filled d or f shell, its levels are less sure, since its starting structures and spins come from semilocal functionals, and a hybrid too can misplace such a shell.", "These further numbers aren't settled. Another state at a charge of 0 isn't counted, since some of the charge is in a band. If it is counted, then by HSE06's own states, at +1, 0 and −1, (+1/0) lies 0.57 eV inside the conduction band. The energy of so spread an electron depends on the cell. At its one k-point, the perfect crystal's lowest empty level lies 0.86 eV above the conduction-band bottom, and the electron gains up to 0.09 eV by exchange with itself.", "A shallow level's depth isn't the hybrid's own, since the model takes the mass and permittivity that the study in r²SCAN used. HSE06 often makes so wide a gap too narrow, by a few tenths of an eV or, in the widest, by over 2 eV, so levels may lie further from one edge or both than is given, and one just inside the true gap may be missed."], "on DD-RSH-CAM": ["Our DFT code then relaxed the perfect cell and four of the defect's structures in DD-RSH-CAM, on the same lattice. The perfect cell's atoms moved by up to 0.01 Å, which gained 0.02 eV, and the defect's structures were given the same moves beforehand. The valence-band top and the gap of 3.20 eV are DD-RSH-CAM's by our DFT code for the crystal's own cell, whose atoms were relaxed likewise, but on a k-mesh and with its symmetry kept. That hardly changed the gap. DD-RSH-CAM's share of exact exchange falls from 100% at short range to 16% at long range, which is the inverse of the crystal's electronic permittivity, and is half way between at 0.4 Å.", "At each structure's end our DFT code searched for a lower electronic state, with the net spin free. The atoms were held in that search, so it can miss a state that is lower only once they have moved. For the states that count it found none more than 0.03 eV lower.", "With r²SCAN, VASP also relaxed the states that are stable or nearly so in a larger supercell, of 128 atoms whose images lie 16.1 Å apart, and corrected them likewise. That changed their energies by +0.02 eV at +1. DD-RSH-CAM wasn't run in that cell, and its energies at those charges are given the same changes. Any other charge takes the change of the nearest one that was repeated.", "As the Fermi level rises through the gap, the defect's charge goes from +1 to 0. (+1/0) is shallow: no deeper state of its electron was found, and a hydrogen-like model with a calculated band mass of 0.14 free-electron masses binds it by roughly 0.023 eV. No negative state was found to be stable in the gap (though the crossing (+1/−1) lies only 0.23 eV inside the conduction band).", "Counting from the valence-band top, the study from r²SCAN's energies, in HSE06's gap of 2.5 eV, has (+1/0) shallow, about 0.023 eV from the conduction-band bottom by a hydrogen-like model.", "At a charge of +1, it has 4 Se at 2.45 to 2.48 Å and 6 Zn at 2.90 to 2.98 Å.", "At a charge of −1 it can rearrange, but the best such structure that was found misses being stable by 0.48 eV where it comes nearest: it has 4 Se at 2.35 to 2.64 Å and 1 Zn at 2.46 Å, and one Zn atom has moved 2.1 Å away from it.", "The defect's own relaxation in DD-RSH-CAM gained 0.01 eV at +1, 0.07 eV at 0 and 0.05 eV at −1.", "Where Cu has a partly filled d or f shell, its levels are less sure, since its starting structures and spins come from semilocal functionals, and a hybrid too can misplace such a shell.", "These further numbers aren't settled. Another state at a charge of 0 isn't counted, since some of the charge is in a band. If it is counted, then by DD-RSH-CAM's own states, at +1, 0 and −1, (+1/0) lies 0.38 eV inside the conduction band. The energy of so spread an electron depends on the cell. At its one k-point, the perfect crystal's lowest empty level lies 0.85 eV above the conduction-band bottom, and the electron gains up to 0.26 eV by exchange with itself.", "A shallow level's depth isn't the hybrid's own, since the model takes the mass and permittivity that the study in r²SCAN used."]}, "run_times": ["HSE06 single point, with a search for lower states, in our DFT code (64 atoms): 500 s on 8 vCPUs (Intel Xeon).", "HSE06 relaxation, with a search for lower states, in our DFT code, 5 runs (64 to 65 atoms): 137 to 1,365 s each on 8 vCPUs (AMD EPYC, Intel Xeon).", "HSE06 band edges of the host in our DFT code, 2 runs (16 atoms): 35 to 50 s each on 16 vCPUs (AMD EPYC, Intel Xeon).", "HSE06 relaxation of the host's own cell in our DFT code (16 atoms): 105 s on 8 vCPUs (Intel Xeon).", "DD-RSH-CAM single point, with a search for lower states, in our DFT code (64 atoms): 1,095 s on 8 vCPUs (Intel Xeon).", "DD-RSH-CAM relaxation, with a search for lower states, in our DFT code, 5 runs (64 to 65 atoms): 589 to 1,548 s each on 8 vCPUs (AMD EPYC, Intel Xeon).", "DD-RSH-CAM band edges of the host in our DFT code, 2 runs (16 atoms): 53 to 81 s each on 16 vCPUs (AMD EPYC, Intel Xeon).", "DD-RSH-CAM relaxation of the host's own cell in our DFT code (16 atoms): 224 s on 8 vCPUs (Intel Xeon).", "HSE06 single point of a reference in our DFT code (1 atoms): 14 s on 8 vCPUs (AMD EPYC).", "r²SCAN single point, with a search for lower states, in our DFT code, 2 runs (64 to 65 atoms): 57 to 181 s each on 8 vCPUs (AMD EPYC, Intel Xeon).", "r²SCAN single point of a reference in our DFT code (1 atoms): 4 s on 8 vCPUs (AMD EPYC)."]}